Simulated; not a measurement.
{"formula": "TiPtGe", "space_group": "F-43m", "property": "effective masses", "method": {"name": "r²SCAN without spin–orbit coupling or phonons, as the bare bands' conductivity masses, averaged over each edge's carriers at 300 K", "program": "The DFT code and BoltzTraP2 26.3.1", "known_error": "In our tests against HSE06 with spin–orbit coupling, r²SCAN's mean masses were 8% off for the electrons of 12 semiconductors and 13% off for the holes of nine, which were mostly too light."}, "notes": ["The distance to the next band is the least at one k-point, among the states within 0.1 eV of the edge.", "Spin–orbit coupling on its heavy atoms can change the masses markedly.", "Spin–orbit coupling splits a degenerate valence top, and in our tests on nine cubic crystals made the holes' density-of-states mass 1.8 times lighter.", "The remaining notes are on the crystal's structure and ground state.", "In an intermetallic compound, boride, carbide or silicide of a transition metal, the gap in r²SCAN can be too wide as well as too narrow.", "With spin–orbit coupling a gap in r²SCAN is usually too narrow, so it needn't be nearer the real one than the gap without."], "values": {"electron_mass_mₑ": 0.64, "electron_density_of_states_mass_mₑ": 1.4, "effective_density_of_conduction_states_at_300_K_per_cm3": 4.3e+19, "conduction_bottom_at": "X", "distance_to_the_next_conduction_band_eV": 0.14, "hole_mass_mₑ": 1.1, "hole_density_of_states_mass_mₑ": 3.9, "effective_density_of_valence_states_at_300_K_per_cm3": 2e+20, "valence_top_at": "Γ", "distance_to_the_next_valence_band_eV": 0.0}, "structure": {"cell": {"a": 5.947}, "sites": [["Ti", "4a", 0, 0, 0], ["Pt", "4c", 0.25, 0.25, 0.25], ["Ge", "4b", 0.5, 0.5, 0.5]], "relaxed_in": "r²SCAN", "starting_structure": "a calculated one from the Materials Project"}, "ground_state": {"method": "r²SCAN", "program": "dft", "energy_above_hull_meV_per_atom": 0, "magnetic_order": "none"}, "notes_on_the_results": {"notes": ["Three bands meet at the valence top."]}, "run_times": {"this_property": ["r²SCAN single point with band energies, 7 runs (3 atoms, 6×6×6 k-mesh): from 2 s (bands at 45 k-points) to 11 s (bands at 320 k-points) on 4 vCPUs, summing to 51 s.", "BoltzTraP2, band interpolation and Boltzmann transport (3 atoms, 5 bands, 661 irreducible k-points): 42 s on 4 vCPUs (Intel Xeon).", "Together these used 6.2 vCPU-minutes."]}}